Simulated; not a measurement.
{"formula": "Na5Co2O5", "space_group": "C2/c", "property": "magnetic ground state among collinear orders", "method": {"name": "r²SCAN+U (U = 2.3 eV on Co)", "program": "dft", "known_error": "On oxides and halides with a U in our tests, it told rightly whether a magnet has a net moment or is an antiferromagnet in 158 of 184, missed measured ordered moments by 0.3 μB on average, and gave an order to 10 of 11 that really have none. Its competing phases and elements may have used any of our builds. Put on one zero, their energies agreed within 0.13 meV per atom in nine of ten, but about one magnetic run in fifty ended in another state."}, "notes": ["The moments are spins alone, and a site's is that within a sphere whose radius is about 0.4 of its atom's shortest bond.", "A label such as Co1 counts that element's sites, in the structure's order.", "In our tests on oxides, the gap in r²SCAN with a U missed measured ones by 0.5 eV on average, and was about as often too wide as too narrow."], "caution": "Some of these results are doubtful; see the notes after them.", "structure": {"cell": {"a": 14.818, "b": 8.037, "c": 11.397, "beta": 105.24}, "sites": [["Na", "8f", 0.0125, 0.1104, 0.1243], ["Na", "8f", 0.1054, 0.1695, 0.789], ["Na", "8f", 0.106, 0.4049, 0.3111], ["Na", "8f", 0.162, 0.3322, 0.0374], ["Na", "8f", 0.1983, 0.0927, 0.5162], ["Co", "8f", 0.0509, 0.3637, 0.5567], ["Co", "8f", 0.2362, 0.1215, 0.269], ["O", "8f", 0.0046, 0.179, 0.9103], ["O", "8f", 0.0217, 0.4181, 0.108], ["O", "8f", 0.1255, 0.1122, 0.3093], ["O", "8f", 0.176, 0.3693, 0.5691], ["O", "8f", 0.2225, 0.37, 0.8666]], "relaxed_in": "r²SCAN+U (U = 2.3 eV on Co)", "starting_structure": "a calculated one from the Materials Project"}, "values": {"magnetic_order": "antiferromagnetic", "kind_of_order_is_decided_in_this_method": true, "net_moment_μB_per_formula_unit": 0.0, "site_moments_μB": {"Co1": [2.72, -2.72], "Co2": [2.34, -2.34], "O1": [0.29, -0.29], "O2": [0.3, -0.3], "O3": [0.14, -0.14], "O4": [0.15, -0.15], "O5": [0.17, -0.17]}, "list_of_orders": [{"order": "the ground state's order (spins opposed in none of the Co1–Co1 pairs at 2.76 Å, all of the Co1–Co2 pairs at 3.27 Å, all of the Co2–Co2 pairs at 4.09 Å and all of the Co1–Co1 pairs at 4.99 Å)", "energy_meV_per_magnetic_atom": -40}, {"order": "spins opposed in none of the Co1–Co1 pairs at 2.76 Å, all of the Co1–Co2 pairs at 3.27 Å, all of the Co2–Co2 pairs at 4.09 Å and none of the Co1–Co1 pairs at 4.99 Å", "energy_meV_per_magnetic_atom": -39}, {"order": "spins opposed in none of the Co1–Co1 pairs at 2.76 Å, all of the Co1–Co2 pairs at 3.27 Å, none of the Co2–Co2 pairs at 4.09 Å and all of the Co1–Co1 pairs at 4.99 Å", "energy_meV_per_magnetic_atom": -35}, {"order": "spins opposed in all of the Co1–Co1 pairs at 2.76 Å, all of the Co1–Co2 pairs at 3.27 Å, all of the Co2–Co2 pairs at 4.09 Å and all of the Co1–Co1 pairs at 4.99 Å", "energy_meV_per_magnetic_atom": -28}, {"order": "parallel spins", "energy_meV_per_magnetic_atom": 0}]}, "ground_state": {"method": "r²SCAN+U", "program": "dft", "energy_above_hull_meV_per_atom": 4}, "notes_on_the_results": {"notes": ["By their coarse meshes of k-points, the list's energies can be several meV off.", "Spins are parallel out to 2.78 Å, and opposed in all of the Co1–Co2 pairs at 3.26 Å and in all of the Co2–Co2 pairs at 4.07 Å.", "This is the lowest state found from 54 collinear starts. The list's distances and energies, per Co, are from rougher runs with fewer k-points, on the structure relaxed from parallel spins. With the two compared states relaxed and with the full k-points, this state lies 43 meV per Co below parallel spins. The list leaves out further states, from −35 up.", "The electrons with a U may settle in several states, and this is the lowest that a search found in this cell."]}}